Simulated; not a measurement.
{"series": "Single impacts of Ar at 50 eV on TiN(111), with a full layer of O in the places of the next N, and H on one O in three, along the normal", "what_changes": "the aim", "about": "These values are gathered from the members' own records, and the series may have further members that aren't given here. A pair of members is compared in the methods that have both. The methods disagree on it if two put it in opposite orders, each by more than any stated margin, and it's otherwise too close to tell if one is within that margin. Signs are counted likewise. A percentage is null where the mean size is within the margin. Agreement between methods doesn't show that they're right.", "quantities": [{"quantity": "the share of its energy that the projectile takes away, in %", "methods_and_checks": ["Each value is from one trajectory of a neutral atom into a slab at rest, by Born–Oppenheimer dynamics in VASP in the functional that is named. It hasn't been checked against measurements. The periodic cells are small, which can change what leaves and the damage. Such cells were tested against much larger ones with Ar, on a learned potential. Where either cell lost an atom off its top, both lost as many in about 70%. The counts of broken bonds differed by 28% of their mean. Bonds are judged by distance."], "members": [{"member": "a point 0.1 Å from the highest Ti atom", "note": "In r²SCAN: The Ar is reflected, and keeps 2.63 eV (5.3% of its energy). Nothing else leaves within 341 fs. Once relaxed, atoms of the slab that have moved by over 1 Å: 1 Ti (it began level with the host's top). The furthest move is 1.46 Å. Bonds between its remaining atoms that are broken: 3 Ti–N. New ones: none.", "r²SCAN": 5.3}, {"member": "point 1 of an evenly scattered sequence", "note": "In r²SCAN: The Ar is reflected, and keeps 5.10 eV (10.2% of its energy). Nothing else leaves within 287 fs. Once relaxed, atoms of the slab that have moved by over 1 Å: 1 H (it began 2.1 Å above the host's top). The furthest move is 2.90 Å. Bonds between its remaining atoms that are broken: 1 O–H. New ones: 1 O–H (0.97 Å). That is only a rearrangement, within 0.2 eV of the untouched slab's energy. Its own record lists a doubt.", "r²SCAN": 10.2}]}, {"quantity": "the projectile's greatest depth beneath the host's highest atom, in Å", "methods_and_checks": ["Each value is from one trajectory of a neutral atom into a slab at rest, by Born–Oppenheimer dynamics in VASP in the functional that is named. It hasn't been checked against measurements."], "members": [{"member": "a point 0.1 Å from the highest Ti atom", "r²SCAN": -1.13}, {"member": "point 1 of an evenly scattered sequence", "note": "Its own record lists a doubt.", "r²SCAN": -0.49}]}, {"quantity": "the greatest kinetic energy of any of the slab's atoms, in eV", "methods_and_checks": ["Each value is from one trajectory of a neutral atom into a slab at rest, by Born–Oppenheimer dynamics in VASP in the functional that is named. It hasn't been checked against measurements."], "members": [{"member": "a point 0.1 Å from the highest Ti atom", "r²SCAN": 30.16}, {"member": "point 1 of an evenly scattered sequence", "note": "Its own record lists a doubt.", "r²SCAN": 13.34}]}, {"quantity": "the potential energy at the step with the greatest force on the projectile, in eV", "methods_and_checks": ["Single points in VASP on structures from one r²SCAN trajectory for each member, counted from the slab at rest and the projectile far away. All the methods share those structures, and what an impact leaves is partly chance, so their agreement doesn't make a jump between members a trend. No such energy has been checked against a measurement."], "members": [{"member": "a point 0.1 Å from the highest Ti atom", "r²SCAN": 30.36, "r²SCAN+rVV10": 30.13, "PBEsol": 28.88, "RPBE": 31.09}, {"member": "point 1 of an evenly scattered sequence", "note": "Its own record lists a doubt.", "r²SCAN": 24.51, "r²SCAN+rVV10": 24.26, "PBEsol": 23.09, "RPBE": 25.45}], "agreement": {"margin": 0.2, "all methods": {"on_each_member's_sign": {"agree": 2, "disagree": 0}, "on_each_pair's_order": {"agree": 1, "disagree": 0}}, "r²SCAN+rVV10 against r²SCAN": {"on_each_member's_sign": {"agree": 2, "disagree": 0}, "on_each_pair's_order": {"agree": 1, "disagree": 0}, "mean_difference": -0.24, "mean_absolute_difference_as_percent_of_the_mean_size": 0.9, "mean_absolute_difference_in_changes_between_members_as_percent_of_their_mean_size": 0.3}, "PBEsol against r²SCAN": {"on_each_member's_sign": {"agree": 2, "disagree": 0}, "on_each_pair's_order": {"agree": 1, "disagree": 0}, "mean_difference": -1.45, "mean_absolute_difference_as_percent_of_the_mean_size": 5.3, "mean_absolute_difference_in_changes_between_members_as_percent_of_their_mean_size": 1.0}, "RPBE against r²SCAN": {"on_each_member's_sign": {"agree": 2, "disagree": 0}, "on_each_pair's_order": {"agree": 1, "disagree": 0}, "mean_difference": 0.835, "mean_absolute_difference_as_percent_of_the_mean_size": 3.0, "mean_absolute_difference_in_changes_between_members_as_percent_of_their_mean_size": 3.6}}}, {"quantity": "the lasting energy of the relaxed slab and of all that left it, in eV", "methods_and_checks": ["Single points in VASP on structures from one r²SCAN trajectory for each member, counted from the slab at rest and the projectile far away. All the methods share those structures, and what an impact leaves is partly chance, so their agreement doesn't make a jump between members a trend. No such energy has been checked against a measurement. The periodic cells are small, which can change what leaves and the damage. Such cells were tested against much larger ones with Ar, on a learned potential. Where either cell lost an atom off its top, both lost as many in about 70%. The counts of broken bonds differed by 28% of their mean. Bonds are judged by distance."], "members": [{"member": "a point 0.1 Å from the highest Ti atom", "note": "One k-point couples the damage to its periodic images, so each method's value includes -0.02 eV, by which a shifted 2×2 mesh changes r²SCAN's on the same structures.", "r²SCAN": 2.31, "r²SCAN+rVV10": 2.38, "PBEsol": 2.58, "RPBE": 2.01}, {"member": "point 1 of an evenly scattered sequence", "note": "One k-point couples the damage to its periodic images, so each method's value includes -0.03 eV, by which a shifted 2×2 mesh changes r²SCAN's on the same structures. Its own record lists a doubt.", "r²SCAN": 0.17, "r²SCAN+rVV10": 0.17, "PBEsol": 0.2, "RPBE": 0.18}], "agreement": {"margin": 0.3, "all methods": {"on_each_member's_sign": {"agree": 1, "disagree": 0, "too_close_to_tell": 1}, "on_each_pair's_order": {"agree": 1, "disagree": 0}}, "r²SCAN+rVV10 against r²SCAN": {"on_each_member's_sign": {"agree": 1, "disagree": 0, "too_close_to_tell": 1}, "on_each_pair's_order": {"agree": 1, "disagree": 0}, "mean_difference": 0.035, "mean_absolute_difference_as_percent_of_the_mean_size": 2.8, "mean_absolute_difference_in_changes_between_members_as_percent_of_their_mean_size": 3.3}, "PBEsol against r²SCAN": {"on_each_member's_sign": {"agree": 1, "disagree": 0, "too_close_to_tell": 1}, "on_each_pair's_order": {"agree": 1, "disagree": 0}, "mean_difference": 0.15, "mean_absolute_difference_as_percent_of_the_mean_size": 12.1, "mean_absolute_difference_in_changes_between_members_as_percent_of_their_mean_size": 11.2}, "RPBE against r²SCAN": {"on_each_member's_sign": {"agree": 1, "disagree": 0, "too_close_to_tell": 1}, "on_each_pair's_order": {"agree": 1, "disagree": 0}, "mean_difference": -0.145, "mean_absolute_difference_as_percent_of_the_mean_size": 12.5, "mean_absolute_difference_in_changes_between_members_as_percent_of_their_mean_size": 14.5}}}]}